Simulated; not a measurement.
{"formula": "In4I3Cl", "space_group": "Cmmm", "property": "relaxed structure and formation energy", "method": {"name": "r²SCAN+rVV10", "program": "our DFT code"}, "notes": ["A learned potential took the relaxation's first steps, and DFT finished it. No distortion of lower symmetry was looked for, except any that an order of spins or orbitals brings, so the crystal may be unstable against one.", "The values with spin–orbit coupling rest on a further run, with no atom moved. All the others leave it out. In our tests on six compounds, our DFT code and VASP differed by 0.01 eV per atom on average in the coupling's effect on the formation energy.", "The hull is built from a list of measured and predicted phases of these elements, in the same method. Most of those were relaxed by a learned potential and then loosely by DFT, which in a few left the potential's cell as it was.", "A label such as In1 counts that element's sites, in the structure's order.", "The formation energy is relative to fcc In, solid I₂ and Cl₂ molecules.", "Our list of phases has no other structure of this formula, so none was compared."], "caution": "Some of these results are doubtful; see the notes after them.", "structure": {"cell": {"a": 9.399, "b": 13.495, "c": 4.835}, "sites": [["In", "4g", 0.2304, 0, 0], ["In", "4j", 0, 0.235, 0.5], ["I", "2c", 0.5, 0, 0.5], ["I", "4e", 0.25, 0.25, 0], ["Cl", "2d", 0, 0, 0.5]], "relaxed_in": "r²SCAN+rVV10", "before_relaxation": {"source": "a calculated one from the Alexandria database", "space_group": "Cmmm", "cell": {"a": 9.704, "b": 13.772, "c": 4.88}, "sites": [["In", "4g", 0.2352, 0, 0], ["In", "4j", 0, 0.2351, 0.5], ["I", "2c", 0.5, 0, 0.5], ["I", "4e", 0.25, 0.25, 0], ["Cl", "2d", 0, 0, 0.5]]}}, "values": {"formation_energy_eV_per_atom": -0.562, "energy_above_hull_meV_per_atom": 82, "cohesive_energy_eV_per_atom": 2.59, "band_gap_eV": 0.92, "gap_is_direct": false, "least_direct_gap_eV": 0.95, "density_g_per_cm3": 4.74, "volume_Å3_per_atom": 38.33, "magnetic_order": "none", "formation_energy_with_spin_orbit_eV_per_atom": -0.547, "band_gap_with_spin_orbit_eV": 0.86, "least_direct_gap_with_spin_orbit_eV": 0.89, "dimensions_of_bonding": 3, "is_polar": false, "nearest_neighbours_Å": {"In–Cl": 3.17, "In–I": 3.38}, "neighbours": {"In1": "2 Cl at 3.25 Å and 4 I (2 at 3.38 and 2 at 3.50 Å) [InCl₂I₄ octahedron, angles 87 to 96°]", "In2": "1 Cl at 3.17 Å and 5 I (4 at 3.38 and 1 at 3.58 Å) [InClI₅ octahedron, angles 87 to 93°]", "I1": "6 In (4 at 3.50 and 2 at 3.58 Å)", "I2": "6 In at 3.38 Å", "Cl": "6 In (2 at 3.17 and 4 at 3.25 Å)"}, "lowest_mixture_of_other_formulas": [{"formula": "InI", "space_group": "Cmcm", "share_of_atoms": 0.75, "formation_energy_eV_per_atom": -0.522, "structure_is_from": "the Materials Project"}, {"formula": "In7Cl9", "space_group": "Pa-3", "share_of_atoms": 0.222, "formation_energy_eV_per_atom": -1.137, "structure_is_from": "the Materials Project"}, {"formula": "In", "share_of_atoms": 0.028}], "energy_above_that_mixture_meV_per_atom": 82}, "notes_on_the_results": {"notes": ["Through its 4 I and 2 Cl, In1 shares edges with 12 In, and corners with 6 In (In–Cl/I–In 180°). Through its 5 I and 1 Cl, In2 shares edges with 12 In, and corners with 6 In (In–Cl/I–In 180°).", "No moments survive from a start with parallel spins.", "The band gap is indirect, from the zone-boundary point k = (0, 1, 0.5) to Γ. The least direct gap lies at the zone-boundary point k = (0, 1, 0.5). Here k is in the reciprocal axes of the conventional cell.", "At its size, the gap in r²SCAN+rVV10 is typically 20 to 40% too narrow, by our tests, and can be under half the real one."], "on_the_method": {"known_error": "On compounds with a large volume per atom in our tests, it missed measured formation enthalpies by 0.06 eV per atom and volumes by 1.7% on average. Its competing phases and elements may have used any of our builds. Put on one zero, their energies agreed within 0.13 meV per atom in nine of ten, but about one magnetic run in fifty ended in another state."}}, "run_times": {"relaxation_and_ground_state": ["The learned potential PET-MAD, first guess at the structure, which DFT may not use (8 atoms): 14 s on 4 vCPUs (Intel Xeon).", "Our DFT code, r²SCAN+rVV10 single point, 2 runs (8 atoms): 7 s (24 k-points) and 18 s (32 k-points, spin-polarised) on 4 vCPUs (Intel Xeon).", "Our DFT code, r²SCAN+rVV10 relaxation, 2 runs (8 atoms): 26 s (54 k-points, 5 steps) and 27 s (32 k-points, 7 steps) on 4 vCPUs (Intel Xeon).", "Our DFT code, r²SCAN+rVV10 relaxation (8 atoms, 120 k-points, 4 steps): 14 s on 16 vCPUs (Intel Xeon).", "Our DFT code, r²SCAN+rVV10 single point with band energies (8 atoms, 32 k-points, bands at 64 k-points): 11 s on 16 vCPUs (Intel Xeon).", "Our DFT code, r²SCAN+rVV10 single point with band energies, 2 runs (8 atoms, 32 k-points): 5 s (bands at 8 k-points) and 16 s (bands at 17 k-points) on 4 vCPUs.", "Our DFT code, r²SCAN+rVV10+SOC single point with band energies (8 atoms, 24 k-points, bands at 8 k-points): 10 s on 16 vCPUs (Intel Xeon).", "Together these used 17 vCPU-minutes."]}}